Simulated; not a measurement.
{"formula": "Y2Pt4InAl3", "space_group": "P-4m2", "property": "relaxed structure and formation energy", "method": {"name": "r²SCAN", "program": "our DFT code", "known_error": "On alloys and other crystals with few anions or none in our tests, it missed measured formation enthalpies by 0.05 eV per atom and volumes by 1.5% on average. Its competing phases and elements may have used any of our builds. Put on one zero, their energies agreed within 0.13 meV per atom in nine of ten, but about one magnetic run in fifty ended in another state."}, "notes": ["A learned potential took the relaxation's first steps, and DFT finished it. No distortion of lower symmetry was looked for, except any that an order of spins or orbitals brings, so the crystal may be unstable against one.", "The values with spin–orbit coupling rest on a further run, with no atom moved. All the others leave it out. In our tests on six compounds, our DFT code and VASP differed by 0.01 eV per atom on average in the coupling's effect on the formation energy.", "The hull is built from a list of measured and predicted phases of these elements, in the same method. Most of those were relaxed by a learned potential and then loosely by DFT, which in a few left the potential's cell as it was.", "In our tests the cohesive energies of 22 transition metals missed by 0.4 eV per atom on average, and a compound carries its elements' errors in proportion.", "The states at the Fermi level are averaged over about 0.1 eV.", "A label such as Pt1 counts that element's sites, in the structure's order.", "Our list of phases has no other structure of this formula, so none was compared."], "values": {"formation_energy_eV_per_atom": -1.107, "energy_above_hull_meV_per_atom": 68, "cohesive_energy_eV_per_atom": 5.52, "band_gap_eV": 0.0, "states_at_fermi_level_per_eV_per_atom": 0.53, "unenhanced_sommerfeld_coefficient_mJ_per_K2_per_mol_of_atoms": 1.24, "density_g_per_cm3": 10.13, "volume_Å3_per_atom": 18.92, "magnetic_order": "none", "formation_energy_with_spin_orbit_eV_per_atom": -1.094, "band_gap_with_spin_orbit_eV": 0.0, "states_at_fermi_level_with_spin_orbit_per_eV_per_atom": 0.51, "dimensions_of_bonding": 3, "is_polar": false, "nearest_neighbours_Å": {"Pt–Al": 2.42, "Pt–In": 2.67, "Y–Pt": 3.13}, "neighbours": {"Y": "8 Pt (4 at 3.13 and 4 at 3.43 Å), 6 Al (4 at 3.23 and 2 at 3.46 Å) and 2 In at 3.46 Å", "Pt1 and Pt2": "4 Al at 2.50 Å, 4 Pt at 2.94 Å and 4 Y at 3.43 Å [distorted cuboctahedron]", "Pt3": "3 Al (1 at 2.42 and 2 at 2.67 Å), 2 In at 2.67 Å and 4 Y at 3.13 Å", "In": "4 Pt at 2.67 Å, 4 Al at 2.94 Å and 4 Y at 3.46 Å [distorted cuboctahedron]", "Al1": "4 Pt at 2.67 Å, 4 In at 2.94 Å and 4 Y at 3.46 Å [distorted cuboctahedron]", "Al2": "5 Pt (1 at 2.42 and 4 at 2.50 Å) and 4 Y at 3.23 Å"}, "lowest_mixture_of_other_formulas": [{"formula": "YPt3Al2", "space_group": "P6_3/mmc", "share_of_atoms": 0.3, "formation_energy_eV_per_atom": -1.257, "structure_is_from": "OQMD"}, {"formula": "YPtIn", "space_group": "P-62m", "share_of_atoms": 0.3, "formation_energy_eV_per_atom": -1.126, "structure_is_from": "the Materials Project"}, {"formula": "Y3Pt5Al6", "space_group": "Immm", "share_of_atoms": 0.233, "formation_energy_eV_per_atom": -1.199, "structure_is_from": "our own calculations"}, {"formula": "Pt2Al3", "space_group": "P-3m1", "share_of_atoms": 0.167, "formation_energy_eV_per_atom": -1.083, "structure_is_from": "the Materials Project"}], "energy_above_that_mixture_meV_per_atom": 68}, "structure": {"cell": {"a": 4.152, "c": 10.978}, "sites": [["Y", "2g", 0, 0.5, 0.2483], ["Pt", "1a", 0, 0, 0], ["Pt", "1b", 0.5, 0.5, 0], ["Pt", "2g", 0, 0.5, 0.6533], ["In", "1c", 0.5, 0.5, 0.5], ["Al", "1d", 0, 0, 0.5], ["Al", "2g", 0, 0.5, 0.8736]], "relaxed_in": "r²SCAN", "before_relaxation": {"source": "a calculated one from the Alexandria database", "space_group": "P-4m2", "cell": {"a": 4.131, "c": 11.274}, "sites": [["Y", "2g", 0, 0.5, 0.2461], ["Pt", "1a", 0, 0, 0], ["Pt", "1b", 0.5, 0.5, 0], ["Pt", "2g", 0, 0.5, 0.6556], ["In", "1c", 0.5, 0.5, 0.5], ["Al", "1d", 0, 0, 0.5], ["Al", "2g", 0, 0.5, 0.8728]]}}, "notes_on_the_results": {"notes": ["The formation energy is relative to hcp Y (ferromagnetic in r²SCAN, unlike the real metal; the moments lower that metal by about 40 meV per Y atom), fcc Pt, tetragonal In and fcc Al.", "No lower state came from starting with parallel or opposed spins. The first, coarse run had moments, which died in the relaxation."]}, "run_times": {"relaxation_and_ground_state": ["The learned potential PET-MAD, first guess at the structure, which DFT may not use (10 atoms): 15 s on 4 vCPUs (AMD EPYC).", "Our DFT code, r²SCAN single point, 8 runs (10 atoms): from 8 s (196 k-points, light settings) to 28 s (196 k-points, spin-polarised, light settings) on 4 vCPUs (AMD EPYC), summing to 2.2 min.", "Our DFT code, r²SCAN single point, 4 runs (20 atoms, spin-polarised, light settings): from 16 s (98 k-points) to 23 s (108 k-points) on 16 vCPUs (AMD EPYC), summing to 79 s.", "Our DFT code, r²SCAN relaxation, 3 runs (10 atoms): from 15 s (432 k-points, 5 steps) to 28 s (196 k-points, spin-polarised, 9 steps) on 16 vCPUs (AMD EPYC), summing to 70 s.", "Our DFT code, r²SCAN single point with band energies (10 atoms, 256 k-points, bands at 115 k-points): 11 s on 16 vCPUs (AMD EPYC).", "Our DFT code, r²SCAN single point with density of states (10 atoms, 147 k-points, 1,176-point k-mesh for the density of states): 21 s on 4 vCPUs (AMD EPYC).", "Our DFT code, r²SCAN+SOC single point with density of states (10 atoms, 147 k-points, 1,176-point k-mesh for the density of states): 27 s on 16 vCPUs (AMD EPYC).", "Together these used 61 vCPU-minutes."]}}